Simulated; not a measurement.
{"formula": "TiP2S6", "space_group": "Fdd2", "property": "electronic permittivity and Born charges", "method": {"name": "HSE06 perturbation theory, with the ions held, on the structure from r²SCAN+rVV10", "program": "dft", "known_error": "In our tests of HSE06 on 19 crystals without moments, the electronic permittivity was typically 2% from the measured one, and at worst 35% too low."}, "notes": ["The indices and the reflectance, at normal incidence, hold well below the gap and above the vibrations, and the polarisability is by Clausius and Mossotti's relation. A single permittivity is a mean over directions, and the single index and the reflectance follow from the mean electronic permittivity. The principal indices are listed lowest first, and the birefringence is their spread.", "Tensors have x along a and y in the plane of a and b, and a Born tensor is that of the atom at its site's listed position, with a row for each direction of the field. An element's sites are numbered in the structure's order.", "The structure's stability wasn't tested in HSE06.", "The remaining notes are on the crystal's structure and ground state.", "The gap in r²SCAN+rVV10 is typically 20 to 30% too narrow, by our tests."], "caution": "The crystal's structure or ground state is in some doubt; see the notes after the results.", "values": {"electronic_permittivity": 5.34, "refractive_index": 2.31, "principal_refractive_indices": [2.066, 2.281, 2.561], "birefringence": 0.495, "reflectance_below_the_gap": 0.157, "electronic_polarisability_Å3_per_formula_unit": 31.6, "electronic_permittivity_tensor": [[4.27, 0, 0], [0, 5.21, 0], [0, 0, 6.56]], "born_charges_e": [{"site": "Ti", "mean": 4.28, "tensor": [[3.26, -1.14, 0], [-0.74, 4.19, 0], [0, 0, 5.39]]}, {"site": "P", "mean": 2.23, "tensor": [[1.03, 0.76, 1.13], [0.5, 2.09, 1.5], [-0.65, 1.51, 3.56]]}, {"site": "S1", "mean": -1.37, "tensor": [[-0.95, -0.59, -0.73], [-0.46, -1.59, -0.81], [-0.52, -0.9, -1.58]]}, {"site": "S2", "mean": -1.36, "tensor": [[-0.75, 0.51, -0.64], [0.49, -1.9, 0.6], [-0.56, 0.72, -1.44]]}, {"site": "S3", "mean": -1.63, "tensor": [[-0.97, 0.19, 0.52], [0.42, -0.7, -0.47], [0.62, -0.51, -3.24]]}]}, "structure": {"cell": {"a": 7.629, "b": 11.147, "c": 21.025}, "sites": [["Ti", "8a", 0, 0, 0], ["P", "16b", 0.112, 0.0626, 0.1625], ["S", "16b", 0.013, 0.23, 0.1722], ["S", "16b", 0.0182, 0.2178, 0.9879], ["S", "16b", 0.0182, 0.2713, 0.329]], "relaxed_in": "r²SCAN+rVV10", "starting_structure": "a calculated one from the Materials Project"}, "ground_state": {"method": "r²SCAN+rVV10", "program": "dft", "energy_above_hull_meV_per_atom": 0, "magnetic_order": "none"}, "notes_on_the_results": {"notes": ["The remaining notes are on the crystal's structure and ground state.", "The crystal's relaxation began in space group P1 with 18 atoms in the primitive cell, and ended within 0.03 Å of the higher symmetry of space group Fdd2.", "Learned potentials relaxed some other structures of this formula and put them higher, and DFT didn't calculate them, so one may still be lower."]}, "run_times": {"this_property": ["HSE06 single point (18 atoms, 18 k-points): 42 s on 16 vCPUs (Intel Xeon).", "HSE06 DFPT permittivity and Born charges with their ground state (18 atoms, 18 k-points, further k-points of its own for the field's response): 2.5 min on 32 vCPUs (Intel Xeon).", "Together these used 93 vCPU-minutes."]}}